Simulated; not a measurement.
{"formula": "CdTe", "space_group": "F-43m", "property": "shifts of the vibrations at Γ with pressure", "method": {"name": "harmonic modes at Γ, from force constants by displacements in r²SCAN+rVV10, in cells with 2% less and more volume, with the shape and atoms relaxed", "program": "The DFT code, with our own scripts for the modes and their slopes", "known_error": "In our tests on 14 insulators without moments, half of 62 measured slopes, all under 10 cm⁻¹ per GPa, were met within 0.4, and nine in ten within 1.1."}, "notes": ["A Grüneisen parameter is −d ln ν/d ln V, and a slope is that times the frequency over the bulk modulus, both at zero pressure and 0 K.", "In our tests, two codes' Grüneisen parameters differed by up to 0.15 for lines above 170 cm⁻¹, and mostly by up to 0.4 for those from 90 to 150, and none under 90 was compared. For a line near 90 cm⁻¹ that pressure softens fast, they were −5.9 and −4.4.", "Polar modes are taken at their transverse frequencies.", "The values leave out spin–orbit coupling.", "The remaining notes are on the crystal's structure and ground state.", "Without spin–orbit coupling, a narrow gap in r²SCAN+rVV10 of a compound of Sb, Te, Hg or Tl can be too wide as well as too narrow.", "With spin–orbit coupling a gap in r²SCAN+rVV10 is usually too narrow, so it needn't be nearer the real one than the gap without."], "structure": {"cell": {"a": 6.52}, "sites": [["Cd", "4a", 0, 0, 0], ["Te", "4c", 0.25, 0.25, 0.25]], "relaxed_in": "r²SCAN+rVV10", "starting_structure": "a measured one from the Crystallography Open Database"}, "values": {"highest_mode_slope_cm-1_per_GPa": 6.0, "highest_mode_gruneisen_parameter": 1.8, "least_gruneisen_parameter_of_modes_from_50_cm-1": 1.8, "modes": [{"frequency_cm-1": 140, "symmetry": "T2", "allowed_in": "Raman and infrared", "gruneisen_parameter": 1.8, "slope_cm-1_per_GPa": 6.0, "kinetic_energy_and_motion": "Cd 53%, Te 47%"}], "bulk_modulus_GPa": 42}, "measured": ["The measured highest Raman-active phonon that isn't an LO mode is 141 cm⁻¹, at room temperature, by Raman scattering, on a film (Kosyak et al., Journal of Alloys and Compounds, 2016).", "A measured frequency includes anharmonicity, which a harmonic one leaves out, and a mode that the measurement doesn't see can lie higher.", "Measured: bulk modulus 42.4 GPa.", "Measured: bulk modulus 42.4 GPa (zincblende)."], "ground_state": {"method": "r²SCAN+rVV10", "program": "dft", "energy_above_hull_meV_per_atom": 0, "magnetic_order": "none"}, "notes_on_the_results": {"notes": ["A separate calculation of its harmonic spectrum, by frozen waves, found no imaginary mode at its own wavevectors."]}, "run_times": {"this_property": ["r²SCAN+rVV10 relaxation in a fixed cell, 3 runs (2 atoms, 8×8×8 k-mesh, 1 step): 5 to 6 s each on 4 vCPUs, summing to 16 s.", "r²SCAN+rVV10 finite-difference Γ-point phonons with their ground state, 3 runs (2 atoms, 7×7×7 k-mesh): 15 to 17 s each on 4 vCPUs (AMD EPYC), summing to 48 s.", "Together these used 4.3 vCPU-minutes."]}}